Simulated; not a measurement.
{"formula": "Ti3Si", "space_group": "I-4", "property": "magnetic ground state among collinear orders", "method": {"name": "r²SCAN", "program": "dft", "known_error": "On metals with no moment on V to Ni or in an f shell in our tests, it told rightly whether a magnet has a net moment or is an antiferromagnet in 4 of 7, gave moments to 7 of 18 that have no magnetic order, and made weak magnets' moments several times too large. Its competing phases and elements may have used any of our builds. Put on one zero, their energies agreed within 0.13 meV per atom in nine of ten, but about one magnetic run in fifty ended in another state."}, "notes": ["The moments are spins alone, and a site's is that within a sphere whose radius is about 0.4 of its atom's shortest bond.", "A label such as Ti1 counts that element's sites, in the structure's order."], "caution": "Some of these results are doubtful; see the notes after them.", "values": {"magnetic_order": "antiferromagnetic", "kind_of_order_is_decided_in_this_method": true, "net_moment_μB_per_formula_unit": 0.0, "site_moments_μB": {"Ti1": [0.17, -0.17], "Ti2": [0.4, -0.4], "Ti3": [0.05, -0.05]}, "list_of_orders": [{"order": "spins opposed in all of the Ti2–Ti2 pairs at 2.99 Å (0.3 μB on only 1/3 of the Ti)", "energy_meV_per_magnetic_atom": -4.3}, {"order": "spins opposed in all of the Ti2–Ti3 pairs at 2.81 Å and none of the Ti2–Ti2 pairs at 2.99 Å (0.2 μB on only 1/6 of the Ti)", "energy_meV_per_magnetic_atom": -1.1}, {"order": "no moments", "energy_meV_per_magnetic_atom": 0}]}, "structure": {"cell": {"a": 10.122, "c": 5.082}, "sites": [["Ti", "8g", 0.028, 0.1422, 0.2302], ["Ti", "8g", 0.0822, 0.6093, 0.0256], ["Ti", "8g", 0.1847, 0.7179, 0.4957], ["Si", "8g", 0.038, 0.208, 0.7234]], "relaxed_in": "r²SCAN", "starting_structure": "a calculated one from the Alexandria database"}, "ground_state": {"method": "r²SCAN", "program": "dft", "energy_above_hull_meV_per_atom": 23}, "notes_on_the_results": {"notes": ["By their coarse meshes of k-points, the list's energies can be several meV off.", "Another structure of this formula, one from the Materials Project in space group P4_2/n, lies 15 meV per atom below the crystal.", "Spins are parallel out to 2.77 Å, and opposed in all of the Ti2–Ti2 pairs at 3.01 Å and in all at 3.42 Å. That leaves out the Ti atoms with smaller moments. DFT often gives a metal weak moments that the real one lacks, so this one's may not be real.", "This is the lowest state found from 13 collinear starts. The list's distances and energies, per magnetic atom, are from rougher runs with fewer k-points, on the structure relaxed from parallel spins. The order that ends lowest has all of Ti2–Ti2 at 2.99 Å and all of Ti1–Ti1 at 3.11 Å opposed. With the two compared states relaxed and with the full k-points, this state lies 5.6 meV per magnetic atom below the state without moments. The atoms that count as magnetic here are 1/3 of the Ti."]}}